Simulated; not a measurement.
{"step": "SiH3OH* → SiH3* + OH*", "face": "W(110)", "about": "Part of a network of reactions for the thermal atomic layer deposition of W on itself. The slab was cut from the crystal at rev-vdW-DF2's lattice (a = 3.172 Å), and is 6.7 Å thick, with its lowest 50% of atoms held. In rev-vdW-DF2's tests of this slab with Cl, CO and an adatom, a finer k-mesh than the energies' moved an energy of adsorption by up to 0.04 eV (2.1%), a wider cell (where the site was the same) by 0.010 eV (0.5%), and more held layers by 0.02 eV (0.8%), where the percentages are of those energies' mean size.", "method": "Plane-wave PAW DFT in our DFT code. rev-vdW-DF2 made the structures and vibrations, from starts that learned potentials proposed, and r²SCAN+rVV10, optB88-vdW and RPBE are single points on those structures. optB88-vdW is close kin to rev-vdW-DF2, so their agreement shows little, and RPBE has no dispersion, so it binds large fragments too weakly. A star marks what is adsorbed. Each fragment is alone in its cell on a clean face, where a film that grows is crowded and rough. Energies are electronic, with no zero-point energy unless they say so. The slab is W64, with its lowest 32 atoms held, in a cell of 1.14 nm² by 22.5 Å, with a dipole correction. Its k-mesh is 3×3 for structures and 3×3 for energies, which are extrapolated from a Gaussian smearing of 0.2 eV. Each energy had a search for lower electronic states. rev-vdW-DF2's also tested for a magnet, and the other methods have spin only where it found one. Wavenumbers are with the slab held still, so by the reduced mass the stretch of a bond to one of its atoms is too low, by up to about half where that atom is much the lighter. Reactants and products are each at their lowest found, and apart, from runs that aren't among those timed here. For a metal complex that any cycle doses, a whole silane, H2, O2, O3 and N2O, that is only among the forms in which it lands from the gas. Free molecules and solids were relaxed in rev-vdW-DF2 too, in cells and meshes of their own, and each method has one cutoff for them and the slab. Atoms count as bonded within 1.22 times the sum of their covalent radii plus 0.1 Å, and hollows of different stacking aren't told apart.", "search": "The learned potential PET-MAD began 18 scans and 40 guesses with the bonds half made, and refined the lowest, which it also tried at 24 other places. Another learned potential climbed from 32 copies of the lowest tops. DFT tried 1 of the lowest paths, and a lower one may exist. Moves between sites and conformers are taken to be faster than the step. One calculator jumped between all these structures, which is the likely cause of any warning on its trajectory's energy.", "known_errors": ["Against 15 barriers of small molecules on Ru, Rh, Ir and NiAl, derived from measurements (three are those of functionals that match molecular beams, one of them RPBE), the mean absolute error was 0.41 eV (46% of the mean size) in rev-vdW-DF2, 0.50 (55%) in r²SCAN+rVV10, 0.35 (39%) in optB88-vdW and 0.16 (18%) in RPBE. On average rev-vdW-DF2 put the 7 from the gas 0.56 eV (77%) too low, the 5 splittings on the surface 0.29 eV (31%) too low and the 3 recombinations 0.28 eV (22%) too high. In rev-vdW-DF2, 29 differences between them of over 0.2 eV (0.87 on average) were 58% off, and 86% had the right sign. So rev-vdW-DF2 missed our pass mark (0.2 eV and 25%, with differences under 50% off and 85% right in sign). RPBE met it. Trends between faces are barely tested. No measured case had a halogen, a precursor or a large ligand, or was on Mo or a silicide.", "A random 162 steps were searched again on PET-MAD alone, about three times as hard and from another seed. In rev-vdW-DF2 its top was over 0.1 eV lower (about 14% of a typical barrier) in 24, and that much higher in 11. Only 10 of the lower ones were converged saddles that lead to the products, and those were at most 0.5 eV lower.", "As a test of the program alone, VASP made r²SCAN+rVV10 single points on the same structures for 1099 steps of smaller fragments without spin. Its barriers differed from our DFT code's by a mean 0.004 eV (0.6% of their mean size), and by at most 0.03."], "outcome": "The top is a saddle that was converged on DFT's forces, with a negative curvature along its mode. DFT relaxations from its two sides gave the structures before and after it. Those could stop at 0.05 eV/Å, so either may be a shelf and no true minimum.", "top_above_the_reactants_eV": {"rev-vdW-DF2": 0.54, "r²SCAN+rVV10": 0.64, "optB88-vdW": 0.51, "RPBE": 0.65, "range": "0.14 eV, 24% of their mean size (0.13 eV without RPBE)"}, "top_above_the_free_molecule_eV": {"rev-vdW-DF2": -2.29, "r²SCAN+rVV10": -2.69, "optB88-vdW": -2.09, "RPBE": -1.54, "range": "1.15 eV, 53% of their mean size (0.60 eV without RPBE)", "signs": "agree"}, "reaction_energy_eV": {"rev-vdW-DF2": -0.17, "r²SCAN+rVV10": -0.17, "optB88-vdW": -0.18, "RPBE": 0.09, "range": "0.27 eV, 177% of their mean size (0.01 eV without RPBE)", "signs": "differ, but only by RPBE's"}, "rates": {"about": "By transition-state theory, at kT/h over the highest in free energy of the top and the two sides, with no tunnelling, diffusion or count of equivalent paths. Where two fragments meet, a constant is per site, and is to be multiplied by both coverages. The adsorbate's atoms vibrate harmonically on a rigid slab, with imaginary modes and those under 50 cm⁻¹ raised to that, which understates the entropy of what is loosely bound.", "°C": [200, 300, 400], "forward": {"rev-vdW-DF2_zero_point_change_to_the_top_eV": -0.01, "rev-vdW-DF2_prefactor_over_the_top_at_300_°C_per_s": "2.5e+12", "log10_rate_constant_per_s": {"rev-vdW-DF2": [6.7, 7.7, 8.4], "r²SCAN+rVV10": [5.6, 6.8, 7.6], "optB88-vdW": [7.1, 8.0, 8.7], "RPBE": [5.5, 6.7, 7.6], "range": [1.6, 1.3, 1.1], "range_without_RPBE": [1.5, 1.2, 1.1]}}, "backward": {"rev-vdW-DF2_zero_point_change_to_the_top_eV": 0.0, "rev-vdW-DF2_prefactor_over_the_top_at_300_°C_per_s": "7.9e+12", "log10_rate_constant_per_s": {"rev-vdW-DF2": [5.3, 6.7, 7.6], "r²SCAN+rVV10": [4.1, 5.7, 6.8], "optB88-vdW": [5.5, 6.8, 7.7], "RPBE": [6.9, 7.9, 8.7], "range": [2.8, 2.2, 1.9], "range_without_RPBE": [1.4, 1.1, 0.9]}}, "from_the_gas": {"about": "Of an ideal gas that is trapped at every collision, and then either leaves or takes this step, on 15 sites a nm².", "collisions_per_site_and_s_at_10_Pa": [12000.0, 11000.0, 9800.0], "log10_chance_per_collision": {"rev-vdW-DF2": [0.0, 0.0, 0.0], "r²SCAN+rVV10": [0.0, 0.0, 0.0], "optB88-vdW": [0.0, 0.0, 0.0], "RPBE": [0.0, 0.0, 0.0], "range": [0.0, 0.0, 0.0], "range_without_RPBE": [0.0, 0.0, 0.0]}}}, "in_rev-vdW-DF2": {"apart": {"SiH3OH*": "Si to 3 W; H to 1 W (×3)", "OH*": "O to 3 W", "SiH3*": "Si to 3 W; H to 1 W (×2)"}, "along_the_path": {"before": {"eV_against_the_top_on_the_structures_mesh": -0.42, "parting_O1–Si3_Å": 1.77, "bonded": "O to 1 W; Si to 4 W; H to 1 W (×2)"}, "top": {"eV_against_the_top_on_the_structures_mesh": 0.0, "parting_O1–Si3_Å": 2.4, "bonded": "O to 1 W; Si to 4 W; H to 1 W (×2)"}, "after": {"eV_against_the_top_on_the_structures_mesh": -0.18, "parting_O1–Si3_Å": 3.26, "bonded": "O to 1 W; Si to 3 W; H to 1 W (×2)"}}, "at_the_top": {"bonds_to_the_slab_Å": {"O1–W(s)": [2.01], "Si3–W(s)": [2.49, 2.5, 2.79, 3.02], "H5–W(s)": [1.82], "H6–W(s)": [1.82]}, "own_bonds_Å": {"O1–H2": 0.97, "Si3–H4": 1.49, "Si3–H5": 1.74, "Si3–H6": 1.74}, "bader_charge_e": -0.91, "bader_charges_e": {"O1": -1.15, "H2": 0.55, "Si3": 1.29, "H4": -0.61, "H5": -0.49, "H6": -0.51}, "work_function_eV": {"clean": 5.02, "with_it": 4.72}, "d_band_centre_of_the_bonded_atoms_when_clean_eV": 0.0, "largest_move_of_a_slab_atom_Å": 0.23, "wavenumbers_cm-1": "214i 130 165 230 346 452 471 481 502 578 663 668 970 1021 1607 1616 2167 3634", "structure_Å": "O1 0.00 0.00 2.22; H2 -0.73 -0.46 2.68; Si3 1.92 -1.41 1.92; H4 2.07 -1.52 3.40; H5 2.50 0.23 1.84; H6 0.60 -2.55 1.85; W(s) -0.14 0.02 0.22; W(s) 0.81 -2.63 0.04; W(s) 3.60 -2.61 0.05; W(s) 2.68 0.03 0.03"}}, "doubts": ["Some of these results are doubtful; see the notes after them."], "notes_on_the_results": {"doubts": ["On PET-MAD the molecule broke as it landed in 25 of 40 tries, so it probably also has a faster way to split than this one."]}, "run_times": ["a search for a fragment's poses with the learned potential PET-MAD (70 atoms): 222 s on 16 vCPUs (AMD EPYC).", "a search for a step's saddles with the learned potential PET-MAD (70 atoms): 554 s on 16 vCPUs (Intel Xeon).", "rev-vdW-DF2 search for a saddle and its ends in our DFT code, with the learned potential PET-MAD choosing the steps (70 atoms): 404 s on 16 vCPUs (AMD EPYC).", "rev-vdW-DF2 relaxation of a slab in our DFT code (64 atoms): 78 s on 16 vCPUs (Intel Xeon).", "rev-vdW-DF2 single point on a slab in our DFT code, with a search for lower electronic states, 3 runs (64 to 70 atoms): 35 to 337 s each on 16 vCPUs (AMD EPYC).", "r²SCAN+rVV10 single point on a slab in our DFT code, with a search for lower electronic states, 2 runs (64 to 70 atoms): 119 to 196 s each on 16 vCPUs (AMD EPYC, Intel Xeon).", "optB88-vdW single point on a slab in our DFT code, with a search for lower electronic states, 2 runs (64 to 70 atoms): 55 to 75 s each on 16 vCPUs (AMD EPYC).", "RPBE single point on a slab in our DFT code, with a search for lower electronic states, 2 runs (64 to 70 atoms): 35 to 36 s each on 16 vCPUs (AMD EPYC).", "searches for saddles and their ends with a learned potential, and not DFT (70 atoms): 28 s on one shared H100.", "rev-vdW-DF2 force constants of an adsorbate by finite differences in our DFT code (70 atoms): 1,424 s on 16 vCPUs (Intel Xeon)."]}